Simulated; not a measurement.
{"formula": "C6H3N2SBr", "space_group": "P-1", "property": "point defect", "of": {"defect": "P on N's site", "site": ["N", "2i", 0.3563, 0.0499, 0.6852]}, "method": {"name": "r²SCAN+rVV10 supercell at one k-point, searched from several starting structures in PBEsol, relaxed in VASP, given its energies by single points in our DFT code, corrected for its size, and set against HSE06's band edges", "program": "VASP 6.6.1 for the supercells' structures, with our DFT code for their energies, our DFT code for the band edges and the permittivity, and pydefect 0.10.1 for the correction", "known_error": "This sort of defect wasn't checked systematically, but donors' levels deeper than 0.1 eV were 0.4 eV from measured ones on average, and anion vacancies' 0.6 eV; formation energies were 0.5 eV off for Schottky and Frenkel pairs, nearly all in halides, and a like calculation of neutral oxygen vacancies was 0.8 eV off. All those tests but the oxygen vacancies' had VASP's energies for the supercells, and not our DFT code's. The cells weren't relaxed again in our DFT code, which would usually change the energies only slightly."}, "notes": ["Charges from +2 to −2 were calculated, in a supercell of 104 atoms whose images lie 11.3 Å apart. There, at one mean-value k-point, away from Γ, VASP relaxed 16 defect structures with PBEsol, and then, with r²SCAN+rVV10, the best at each charge that the defect held. A relaxation stops, often at its first step in the second functional, once it is predicted to gain under 4 meV more in the first or 8 meV in the second, and that gain is counted. One that runs out of steps may have up to 50 meV left. The size correction (after Kumagai and Oba) uses a static permittivity of 2.6 to 4.1 by axis. Of two sites it is on the one that is lowest at a charge of 0, by 0.06 eV in PBEsol. Its other charges were started only there, and on another site its levels may differ.", "The remaining notes are on the crystal's structure and ground state.", "In a crystal of molecules, the gap in r²SCAN+rVV10 was typically 35 to 45% narrower than by G₀W₀ in our tests."], "caution": "Some of these results are doubtful; see the notes after them.", "structure": {"cell": {"a": 6.982, "b": 7.142, "c": 7.582, "alpha": 68.84, "beta": 76.25, "gamma": 69.36}, "sites": [["C", "2i", 0.1661, 0.0702, 0.2378], ["C", "2i", 0.1914, 0.2553, 0.0927], ["C", "2i", 0.2012, 0.8892, 0.1953], ["C", "2i", 0.2539, 0.2609, 0.9057], ["C", "2i", 0.2625, 0.8874, 0.0043], ["C", "2i", 0.2908, 0.0762, 0.8589], ["H", "2i", 0.1224, 0.0733, 0.3839], ["H", "2i", 0.1641, 0.3949, 0.1322], ["H", "2i", 0.2769, 0.4016, 0.7961], ["N", "2i", 0.3053, 0.7253, 0.9374], ["N", "2i", 0.3563, 0.0499, 0.6852], ["S", "2i", 0.378, 0.8088, 0.7125], ["Br", "2i", 0.1789, 0.6375, 0.3869]], "relaxed_in": "r²SCAN+rVV10", "starting_structure": "a measured one from the Crystallography Open Database"}, "values": {"host_band_gap_eV": 3.25, "stable_charges": [0], "transition_levels": [], "formation_energy_with_fermi_level_at_valence_band_top_eV": {"+1": 2.01, "0": 1.73}, "formation_energy_with_fermi_level_in_mid_gap_eV": 1.73, "growth_for_these_energies": {"chemical_potentials_from_elements_at_0_K_eV": {"P": -1.58, "N": 0.0}, "in_equilibrium_with": ["the phases into which the crystal would decompose, in its place", "elemental S", "solid S₂Br₂ from the Materials Project", "solid PBr₅ from the Materials Project"]}}, "ground_state": {"method": "r²SCAN+rVV10", "program": "our DFT code", "energy_above_hull_meV_per_atom": 332, "magnetic_order": "none"}, "notes_on_the_results": {"notes": ["Aligned by the mean electrostatic potential, HSE06's valence-band top lies 0.34 eV below r²SCAN+rVV10's, and its conduction-band bottom 0.36 eV above r²SCAN+rVV10's, whose gap is 2.55 eV with the supercell's settings. Unless it is said below, a deep level stays put while those edges move, so its depth changes by that edge's shift.", "The formation energies and levels are from single points in our DFT code with r²SCAN+rVV10, at the same k-point, on the structures that VASP relaxed: the perfect cell's and the defect's at charges of +1 and 0. The elements' energies are our DFT code's too, as the chemical potentials are. The structures, the spins and the orbitals that decide which states count are VASP's. So are r²SCAN's own gap and band edges above.", "The defect is neutral at every Fermi level, with no level in the gap. No positive state was found to be stable in the gap (though the crossing (+1/0) lies only 0.28 eV inside the valence band).", "At a charge of 0, it has 1 C at 1.74 Å and 1 S at 2.05 Å, where N had 1 C at 1.35 Å and 1 S at 1.61 Å, and lies 0.3 Å off the site.", "By these energies the crystal can't form from Br₂, H₂ and N₂ at 1000 K and 1 bar (−1.08 eV for Br, −0.71 eV for H and −1.03 eV for N), so, of the growths that its competing phases allow, the one that needs the least of those gases is taken, whether or not it is the best. These energies put the crystal 327 meV per atom above its competing phases of other formulas, so it is taken as level with them, which narrows the chemical potentials' range or fixes them.", "No growth is in equilibrium with so unstable a crystal. Its own atoms' chemical potentials are on average 0.33 eV higher than those that are used, and one element's may be many times that, which would shift the formation energies, but not the levels. The supercell's shape and volume were held, and the strain around this P reaches its images, so the formation energies may be too high or too low.", "At a charge of +1, where it isn't stable, the last carriers may be the band's own, which only so small a cell holds near the defect. An electron that might trap itself beside it wasn't sought. Only the nearest neighbours are listed, so longer bonds may be left out. HSE06 often makes so wide a gap too narrow, by a few tenths of an eV or, in the widest, by over 2 eV, so levels may lie further from one edge or both than is given, and one just inside the true gap may be missed. The edges' error also passes into the formation energies of charged states, and of those with a shallow or localised carrier."]}, "run_times": {"this_property": ["Our DFT code, r²SCAN single point, 2 runs (26 atoms): 5 s (36 k-points) and 12 s (120 k-points) on 16 vCPUs (AMD EPYC).", "Our DFT code, r²SCAN single point with band energies, 4 runs (26 atoms): from 7 s (36 k-points, bands at 44 k-points) to 12 s (36 k-points, bands at 145 k-points) on 16 vCPUs, summing to 36 s.", "Our DFT code, HSE06 single point with band energies (26 atoms, 36 k-points, bands at 3 k-points): 2.4 min on 16 vCPUs (Intel Xeon).", "Our DFT code, r²SCAN DFPT Γ-point phonons, permittivity and Born charges with their ground state (26 atoms, 48 k-points, further k-points of its own for the field's response): 69 s on 16 vCPUs (Intel Xeon).", "pydefect, finite-size charge corrections, 13 runs: 2 to 3 s each on 4 vCPUs (AMD EPYC), summing to 36 s.", "Our DFT code, r²SCAN+rVV10 single point, 3 runs (104 atoms, 1 k-point): from 28 s to 49 s (spin-polarised, charged cell) on 4 vCPUs (Intel Xeon), summing to 1.8 min.", "Our DFT code, r²SCAN+rVV10 single point with band energies (26 atoms, 64 k-points, bands at 4 k-points): 24 s on 4 vCPUs (Intel Xeon).", "Its runs, timed or not, include those on the perfect crystal, and any on an element, but not those behind its hull of competing phases."]}}